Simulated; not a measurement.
{"formula": "MgAu2Zn", "space_group": "Fm-3m", "property": "optical response and colour of a metal", "method": {"name": "r²SCAN", "program": "dft", "known_error": "In our tests on 21 metals, its reflectance near 633 nm missed the measured one by 4 percentage points in the median, but by 19 to 28 in copper, TiN and AuAl₂, and in an earlier test by 38 in VN."}, "notes": ["The spectrum is that of independent particles, without local fields or spin–orbit coupling. The free electrons' damping isn't calculated, but taken as 0.1 eV. The transitions between bands are smeared by 0.1 eV, and their lifetimes, which would smooth peaks and dips, are left out.", "A reflectance is a flat surface's at normal incidence, and the colour is that of its mirror reflection in daylight. They and ε are means over polarisations. The film is free-standing and has that mean ε, and the sunlight is AM1.5G. The sphere is far smaller than the wavelength, and a value for a range is a mean over photon energy. The dip is the lowest clear local minimum from 390 to 750 nm, and its place is only rough.", "r²SCAN puts the filled d bands of Au too high, so any transitions from them begin too low, in a true metal by some tenths of an eV.", "The lowest plasmon is taken as the first energy at which ε₁ rises through zero with an ε₂ under 2, or under 5 if that zero is sharp."], "values": {"unscreened_plasma_energy_of_free_electrons_eV": 8.82, "lowest_plasmon_eV": null, "interband_onset_eV": null, "reflectance_percent": {"450 nm": 84, "550 nm": 80, "633 nm": 71, "650 nm": 71}, "permittivity_at_633_nm": {"ε1": -15, "ε2": 22}, "dip_in_reflectance": {"wavelength_nm": 650, "reflectance_percent": 71}, "interband_ε2": {"0.5 eV": 47, "0.75 eV": 26, "1 eV": 20, "1.25 eV": 25, "1.5 eV": 15, "2 eV": 22, "3 eV": 4.0, "5 eV": 3.4}, "plasmonic_quality_−ε1/ε2_at_633_nm": 0.69, "colour_CIELAB": {"L*": 91, "a*": -4, "b*": -4, "C*": 6}, "sunlight_absorbed_by_an_opaque_piece_percent": 17, "daylight_through_a_10_nm_film_percent": 17, "absorption_of_a_small_sphere_in_water_um2_per_um3": {"400 to 700 nm": 9.0, "700 to 1350 nm": 2.4}, "mean_interband_ε2_from_800_to_2500_nm": 26}, "structure": {"cell": {"a": 6.406}, "sites": [["Mg", "4a", 0, 0, 0], ["Au", "8c", 0.25, 0.25, 0.25], ["Zn", "4b", 0.5, 0.5, 0.5]], "relaxed_in": "r²SCAN", "starting_structure": "a calculated one from the Alexandria database"}, "ground_state": {"method": "r²SCAN", "program": "dft", "energy_above_hull_meV_per_atom": 0, "magnetic_order": "none"}, "notes_on_the_results": {"notes": ["The mean ε₁ first rises through zero at 7.42 eV, but with an ε₂ of 2.4 that is too damped to count as a plasmon. With such a loss a zero counts only if its width is under a fifth of its energy, and this one's width is 5.73 eV. The mean ε has no plasmon up to 21 eV.", "Up to 8 eV, the mean ε₂ of the transitions between bands has local peaks of 51 at 0.6 eV, 23 at 2.0 eV and 4.1 at 5.4 eV. It is already over 1 at 0.3 eV, the lowest energy that is looked at, so no onset is given.", "Between 0.5 and 5 eV, a small sphere of it in water absorbs with its most prominent peak at 4.06 eV, where its cross-section for each volume is 176 μm² per μm³ and ε is −3.4 + 2.5i. The sphere's plasmon needs ε₁ near −3.5 and a small ε₂."]}, "run_times": {"this_property": ["r²SCAN single point with independent-particle optics (4 atoms, 1,024 k-points, 52 bands, k·p interpolation between the k-points): 17 s on 4 vCPUs (AMD EPYC)."]}}